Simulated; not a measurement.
{"formula": "ScTiCu4GaAl", "space_group": "P4/mmm", "property": "relaxed structure and formation energy", "method": {"name": "r²SCAN", "program": "dft", "known_error": "On alloys and other crystals with few anions or none in our tests, it missed measured formation enthalpies by 0.05 eV per atom and volumes by 1.5% on average. Its competing phases and elements may have used any of our builds. Put on one zero, their energies agreed within 0.13 meV per atom in nine of ten, but about one magnetic run in fifty ended in another state."}, "notes": ["A learned potential took the relaxation's first steps, and DFT finished it. No distortion of lower symmetry was looked for, except any that an order of spins or orbitals brings, so the crystal may be unstable against one.", "The hull is built from a list of measured and predicted phases of these elements, in the same method. Most of those were relaxed by a learned potential and then loosely by DFT, which in a few left the potential's cell as it was.", "In our tests the cohesive energies of 22 transition metals missed by 0.4 eV per atom on average, and a compound carries its elements' errors in proportion.", "The states at the Fermi level are averaged over about 0.1 eV.", "Our list of phases has no other structure of this formula, so none was compared."], "values": {"formation_energy_eV_per_atom": -0.368, "energy_above_hull_meV_per_atom": 11, "cohesive_energy_eV_per_atom": 4.21, "band_gap_eV": 0.0, "states_at_fermi_level_per_eV_per_atom": 0.25, "unenhanced_sommerfeld_coefficient_mJ_per_K2_per_mol_of_atoms": 0.59, "density_g_per_cm3": 6.64, "volume_Å3_per_atom": 13.88, "magnetic_order": "none", "dimensions_of_bonding": 3, "is_polar": false, "nearest_neighbours_Å": {"Cu–Ga": 2.59, "Ti–Cu": 2.59, "Cu–Al": 2.66, "Sc–Cu": 2.66}, "neighbours": {"Sc": "8 Cu at 2.66 Å, 2 Ga at 3.01 Å and 4 Al at 3.04 Å", "Ti": "8 Cu at 2.59 Å, 2 Al at 3.01 Å and 4 Ga at 3.04 Å", "Cu": "2 Ti at 2.59 Å, 2 Ga at 2.59 Å, 2 Sc at 2.66 Å, 2 Al at 2.66 Å and 5 Cu (1 at 2.88 and 4 at 3.04 Å)", "Ga": "8 Cu at 2.59 Å, 2 Sc at 3.01 Å and 4 Ti at 3.04 Å", "Al": "8 Cu at 2.66 Å, 2 Ti at 3.01 Å and 4 Sc at 3.04 Å"}, "lowest_mixture_of_other_formulas": [{"formula": "Cu2TiAl", "space_group": "Fm-3m", "share_of_atoms": 0.5, "formation_energy_eV_per_atom": -0.337, "structure_is_from": "the Materials Project"}, {"formula": "ScCuGa", "space_group": "Imm2", "share_of_atoms": 0.375, "formation_energy_eV_per_atom": -0.561, "structure_is_from": "Alexandria"}, {"formula": "Cu", "share_of_atoms": 0.125}], "energy_above_that_mixture_meV_per_atom": 11}, "structure": {"cell": {"a": 4.293, "c": 6.024}, "sites": [["Sc", "1a", 0, 0, 0], ["Ti", "1d", 0.5, 0.5, 0.5], ["Cu", "4i", 0, 0.5, 0.2607], ["Ga", "1b", 0, 0, 0.5], ["Al", "1c", 0.5, 0.5, 0]], "relaxed_in": "r²SCAN", "before_relaxation": {"source": "a calculated one from the Open Quantum Materials Database", "space_group": "P4/mmm", "cell": {"a": 4.306, "c": 6.111}, "sites": [["Sc", "1a", 0, 0, 0], ["Ti", "1d", 0.5, 0.5, 0.5], ["Cu", "4i", 0, 0.5, 0.2602], ["Ga", "1b", 0, 0, 0.5], ["Al", "1c", 0.5, 0.5, 0]]}}, "notes_on_the_results": {"notes": ["The formation energy is relative to hcp Sc (ferromagnetic in r²SCAN, unlike the real metal; the moments lower that metal by about 40 meV per Sc atom), ω-Ti (lower in r²SCAN than its usual form), fcc Cu, α-Ga and fcc Al.", "No lower state came from starting with parallel or opposed spins."]}, "run_times": {"relaxation_and_ground_state": ["The learned potential PET-MAD, first guess at the structure, which DFT may not use (8 atoms): 15 s on 4 vCPUs (AMD EPYC).", "r²SCAN single point, 11 runs: from 6 s (8 atoms, 256 k-points, light settings) to 26 s (16 atoms, 128 k-points, spin-polarised, light settings) on 4 vCPUs (AMD EPYC), summing to 2.9 min.", "r²SCAN relaxation (8 atoms, 360 k-points, 6 steps): 15 s on 4 vCPUs (AMD EPYC).", "r²SCAN relaxation (8 atoms, 768 k-points, 5 steps): 10 s on 16 vCPUs (AMD EPYC).", "r²SCAN single point with band energies (8 atoms, 392 k-points, bands at 193 k-points): 15 s on 4 vCPUs (AMD EPYC).", "Together these used 17 vCPU-minutes."]}}